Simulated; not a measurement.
{"formula": "Zn4Se3S", "space_group": "P-43m", "property": "doping limits", "method": {"name": "r²SCAN supercells of the charged native defects, at one k-point, corrected for their size, and set against HSE06's band edges, with the energies of some that come near setting a limit from a larger supercell of 96 atoms", "program": "VASP 6.6.1, with our DFT code for the band edges and the permittivity, and pydefect 0.10.1 for the correction", "known_error": "Where two crystals' limits differed by 0.75 eV or more, the one with the lower value had reached the higher measured carrier density in 26 of 26 p-type pairs, mostly against three oxides, and 36 of 47 n-type ones, and in wide gaps the limits can be too hopeful by 0.7 eV or more."}, "notes": ["The limits are from vacancies of Zn, Se and S; interstitial Zn, Se and S; the antisites S on Zn, Se on Zn, Zn on S and Zn on Se. Net charges are in brackets, with any spin. With its electrons paired, each is taken at its usual charges, or, if it has none, at growing charges of both signs, up to one that is too great for it, and beyond 4 only as far as its ions' full charges lead. Unpaired electrons are tried where one of those states has a level for them. A listed state needn't be the defect's stable one anywhere in the gap, and at a high charge may include carriers that the host traps beside it. The supercell has 48 atoms, and its images lie 9.7 Å apart. There, at one mean-value k-point, away from Γ, VASP relaxed 64 defect structures with PBEsol, and then, with r²SCAN, each defect's best at each charge that it held. A relaxation stops, often at its first step in the second functional, once it is predicted to gain under 4 meV more in the first or 8 meV in the second, and that gain is counted. One that runs out of steps may have up to 50 meV left. The size correction (after Kumagai and Oba) uses a static permittivity of 9.3.", "A limit is the Fermi level at which the first of these native defects costs nothing, and says nothing of whether a dopant dissolves or is shallow.", "The remaining notes are on the crystal's structure and ground state.", "The gap in r²SCAN is typically 20 to 30% too narrow, by our tests."], "caution": "Some of these results are doubtful; see the notes after them.", "values": {"host_band_gap_eV": 2.58, "p_type_limit_above_valence_band_eV": -0.43, "n_type_limit_below_conduction_band_eV": -0.1, "growth_for_these_limits": "the best for each doping"}, "structure": {"cell": {"a": 5.597}, "sites": [["Zn", "4e", 0.2436, 0.2436, 0.2436], ["Se", "3c", 0, 0.5, 0.5], ["S", "1a", 0, 0, 0]], "relaxed_in": "r²SCAN", "starting_structure": "an ordered model of a disordered alloy, made by putting other elements into a structure from the Materials Project or the Crystallography Open Database and relaxing it with the learned potential PET-OMat"}, "ground_state": {"method": "r²SCAN", "program": "our DFT code", "energy_above_hull_meV_per_atom": 7, "magnetic_order": "none"}, "notes_on_the_results": {"notes": ["Aligned by the mean electrostatic potential, HSE06's valence-band top lies 0.36 eV below r²SCAN's, and its conduction-band bottom 0.21 eV above r²SCAN's, whose gap is 2.01 eV with the supercell's settings. The chemical potentials are bounded by the crystal's competing phases, calculated in our DFT code with r²SCAN at 0 K. Any lower form of its own formula is ignored. These energies put the crystal 7 meV per atom above its competing phases of other formulas, which is within the functional's error, so it is taken as level with them, which narrows the chemical potentials' range or fixes them.", "With r²SCAN, VASP also relaxed the defects that come within 0.2 eV of setting a limit in a larger supercell, of 96 atoms whose images lie 13.7 Å apart, and corrected them likewise. That changed their energies by +0.01 eV for the S vacancy (2+), +0.02 eV for interstitial Zn (2+), −0.01 eV for Se on Zn (2+), +0.01 eV for the Se vacancy (2+) and −0.01 eV for the Zn vacancy (2−). The results include those changes, while the structures and the other defects' energies are the first cell's. The first cell alone gave a p-type limit of −0.42 eV and an n-type limit of −0.11 eV. In our tests, doubling the cell once more moved such defects' pinning levels by 0.03 eV on average, either way, and by 0.16 at most.", "p-type limit: −0.43 eV, counted from the valence-band top into the gap, and so inside the band. Only with the Fermi level there would the S vacancy (2+) cost nothing. In a gap this wide, the error in that edge leaves it open whether p-type doping is hindered. This is with chemical potentials, counted from the elements at 0 K, of −1.70 eV for Zn, 0.00 eV for Se and −0.26 eV for S, in equilibrium with elemental Se, solid ZnS from the Materials Project and solid ZnSe from the Materials Project.", "In that growth, with the Fermi level at the valence-band top, the formation energies, in the order in which the donors would pin it, are 0.85 eV for the S vacancy (2+), 0.88 eV for interstitial Zn (2+), 1.00 eV for Se on Zn (2+), 1.15 eV for the Se vacancy (2+), 3.38 eV for Zn on S (4+), 1.88 eV for S on Zn (2+), 3.78 eV for Zn on Se (4+), 3.52 eV for Zn on S (3+, spin 1/2), 1.25 eV for Se on Zn (+, spin 1/2), 3.81 eV for Zn on Se (3+, spin 1/2), 3.26 eV for Zn on S (2+), 3.52 eV for Zn on Se (2+), 1.95 eV for S on Zn (+, spin 1/2), 2.89 eV for the S vacancy (+, spin 1/2), 3.03 eV for the Se vacancy (+, spin 1/2), 3.10 eV for interstitial Zn (+, spin 1/2), 4.63 eV for Zn on S (+, spin 1/2) and 4.82 eV for Zn on Se (+, spin 1/2). Where a defect costs more at a greater charge, by these energies it never takes that charge with the Fermi level in the gap. Around the S vacancy (2+), its 4 nearest Zn (at first 2.36 Å away) move about 0.7 Å outwards.", "n-type limit: −0.10 eV, counted from the conduction-band bottom into the gap, and so inside the band. Only with the Fermi level there would the Zn vacancy (2−) cost nothing. In a gap this wide, the error in that edge leaves it open whether n-type doping is hindered. This is with chemical potentials, counted from the elements at 0 K, of 0.00 eV for Zn, −1.70 eV for Se and −1.96 eV for S, in equilibrium with elemental Zn, solid ZnS from the Materials Project and solid ZnSe from the Materials Project.", "In that growth, with the Fermi level at the conduction-band bottom, the formation energies, in the order in which the acceptors would pin it, are 0.20 eV for the Zn vacancy (2−), 1.71 eV for the Se vacancy (2−), 1.71 eV for the S vacancy (2−), 2.76 eV for the S vacancy (3−, spin 1/2), 2.96 eV for the Se vacancy (3−, spin 1/2), 5.04 eV for Zn on S (4−), 5.19 eV for Zn on Se (4−), 3.90 eV for Zn on Se (3−, spin 1/2), 3.94 eV for Zn on S (3−, spin 1/2), 2.67 eV for Zn on Se (2−), 2.75 eV for Zn on S (2−), 1.93 eV for the Zn vacancy (−, spin 1/2), 4.05 eV for interstitial S (2−), 2.06 eV for the S vacancy (−, spin 1/2), 2.10 eV for the Se vacancy (−, spin 1/2), 4.77 eV for interstitial Se (2−), 2.46 eV for Zn on Se (−, spin 1/2), 2.49 eV for Zn on S (−, spin 1/2), 4.73 eV for interstitial S (−, spin 1/2) and 4.73 eV for interstitial Se (−, spin 1/2). Where a defect costs more at a greater charge, by these energies it never takes that charge with the Fermi level in the gap. Around the Zn vacancy (2−), its nearest S (at first 2.36 Å away) moves by under 0.05 Å on average, and its 3 nearest Se (at first 2.45 Å away) move about 0.15 Å inwards.", "HSE06 often falls short in a gap this wide. DD-RSH-CAM, a hybrid whose exact exchange follows the crystal's screening in r²SCAN, puts the band edges 3.2 eV apart, by our DFT code and without spin–orbit coupling. With its edges in place of HSE06's, the same defects would give a p-type limit of −0.09 eV and an n-type limit of 0.21 eV. In our tests on four oxides and nitrides, published n-type limits lay within about 0.2 eV of DD-RSH-CAM's, and three p-type ones between the two hybrids'.", "S on Zn (4+), S on Zn (3+), Se on Zn (4+) and Se on Zn (3+) are left out, since each doesn't hold that charge here, and takes electrons from the valence band or from distant atoms. Whether a defect holds a charge was tested only in PBEsol or r²SCAN, so a state that is left out might be held with the Fermi level between r²SCAN's band edge and HSE06's. The p-type limit lies beyond r²SCAN's own band edge, so such a state could pin the Fermi level sooner."]}, "run_times": {"this_property": ["Our DFT code, r²SCAN single point (8 atoms, 54 k-points): 5 s on 4 vCPUs (AMD EPYC).", "Our DFT code, HSE06 single point (8 atoms, 54 k-points): 9 s on 16 vCPUs (AMD EPYC).", "Our DFT code, r²SCAN single point with band energies (8 atoms, 108 k-points, bands at 4 k-points): 7 s on 4 vCPUs (AMD EPYC).", "Our DFT code, r²SCAN DFPT Γ-point phonons, permittivity and Born charges with their ground state (8 atoms, 5×5×5 k-mesh, 5×5×5 k-mesh for the density and further k-points of its own for the field's response): 20 s on 16 vCPUs (AMD EPYC).", "pydefect, finite-size charge corrections, 107 runs: 1 to 3 s each on 4 vCPUs (AMD EPYC), summing to 3.7 min.", "Our DFT code, r²SCAN DFPT permittivity and Born charges with their ground state (8 atoms, 5×5×5 k-mesh, 5×5×5 k-mesh for the density and further k-points of its own for the field's response): 40 s on 4 vCPUs (Intel Xeon).", "Our DFT code, RPA@r²SCAN dielectric matrix at one q-point with its ground state (8 atoms, 4 k-points, 732 empty bands, 150 eV screening cutoff): 12 s on 16 vCPUs (AMD EPYC).", "Our DFT code, DD-RSH-CAM single point (8 atoms, 54 k-points): 19 s on 16 vCPUs (AMD EPYC).", "Its runs, timed or not, include those on the perfect crystal, and any on an element, but not those behind its hull of competing phases."]}}